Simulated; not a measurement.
{"formula": "Ba3FeSbO7", "space_group": "I4mm", "property": "infrared spectrum", "method": {"name": "r²SCAN+U (U = 2.5 eV on Fe), from the harmonic vibrations at Γ and the Born charges, with those charges from Berry phases, and with the electronic permittivity in HSE06", "program": "dft", "known_error": "In our tests of r²SCAN on 200 measured infrared and Raman lines of 41 crystals, half of the frequencies were within 1.6% and nine in ten within 7%, soft ones worst, but no intensity was compared with a measurement; none of those tests was on a magnet."}, "notes": ["By symmetry, the optical modes are 2B1, seen in Raman spectra alone; and 9A1 + 11E, seen in both Raman and infrared spectra.", "Only a few kinds of bond are examined in naming a mode's motion, so it may also stretch others.", "The magnetic order has less symmetry than the atoms, and the modes are averaged over its domains, so any splitting that it causes is left out.", "The lines are at their harmonic, transverse frequencies. Stability away from Γ wasn't calculated. Intensities are areas, averaged over directions and for a mole of the formula as it's written. A relative one has the largest as 100, and is null where symmetry forbids the line. Brackets give the direction of the field that is absorbed. Only the main shares of the kinetic energy are given.", "The values leave out spin–orbit coupling.", "The remaining notes are on the crystal's structure and ground state.", "In our tests on oxides, the gap in r²SCAN with a U missed measured ones by 0.5 eV on average, and was about as often too wide as too narrow.", "r²SCAN+U can choose the wrong magnetic order, or give one to a crystal that really has none."], "caution": "Some of these results are doubtful; see the notes after them.", "structure": {"cell": {"a": 4.035, "c": 22.275}, "sites": [["Ba", "2a", 0, 0, 0], ["Ba", "2a", 0, 0, 0.1688], ["Ba", "2a", 0, 0, 0.37], ["Fe", "2a", 0, 0, 0.574], ["Sb", "2a", 0, 0, 0.777], ["O", "2a", 0, 0, 0.486], ["O", "2a", 0, 0, 0.6914], ["O", "2a", 0, 0, 0.8661], ["O", "4b", 0, 0.5, 0.0839], ["O", "4b", 0, 0.5, 0.2811]], "relaxed_in": "r²SCAN+U (U = 2.5 eV on Fe)", "starting_structure": "a calculated one, made by putting other elements into a structure from the Materials Project or the Crystallography Open Database and relaxing it with the learned potential PET-OMat"}, "values": {"infrared_active_lines": 20, "strongest_line_cm-1": 262, "its_intensity_km_per_mol": 3863, "total_intensity_km_per_mol": 9969, "highest_polar_longitudinal_frequency_cm-1": 716, "lines": [{"frequency_cm-1": 64, "symmetry": "E (⊥ c)", "relative_intensity": 0, "raman_active": true, "kinetic_energy": "Ba 63%, Sb 15%"}, {"frequency_cm-1": 88, "symmetry": "E (⊥ c)", "relative_intensity": 0, "raman_active": true, "kinetic_energy": "Ba 98%"}, {"frequency_cm-1": 97, "symmetry": "A1 (∥ c)", "relative_intensity": 2, "raman_active": true, "kinetic_energy": "Ba 45%, Sb 30%, O 20%"}, {"frequency_cm-1": 129, "symmetry": "E (⊥ c)", "relative_intensity": 4, "raman_active": true, "kinetic_energy": "Ba 49%, Sb 39%"}, {"frequency_cm-1": 141, "symmetry": "A1 (∥ c)", "relative_intensity": 0, "raman_active": true, "kinetic_energy": "Ba 92%"}, {"frequency_cm-1": 156, "symmetry": "A1 (∥ c)", "relative_intensity": 5, "raman_active": true, "kinetic_energy": "Ba 75%, Sb 16%"}, {"frequency_cm-1": 163, "symmetry": "E (⊥ c)", "relative_intensity": 12, "raman_active": true, "kinetic_energy": "Fe 37%, O 34%, Ba 29%"}, {"frequency_cm-1": 180, "symmetry": "A1 (∥ c)", "relative_intensity": 3, "raman_active": true, "kinetic_energy": "Fe 57%, Ba 26%, O 17%"}, {"frequency_cm-1": 239, "symmetry": "E (⊥ c)", "relative_intensity": 20, "raman_active": true, "kinetic_energy": "O 74%, Fe 26%"}, {"frequency_cm-1": 251, "symmetry": "E (⊥ c)", "relative_intensity": 10, "raman_active": true, "kinetic_energy": "O 95%"}, {"frequency_cm-1": 262, "symmetry": "E (⊥ c)", "relative_intensity": 100, "raman_active": true, "kinetic_energy": "O 80%"}, {"frequency_cm-1": 264, "symmetry": "B1", "relative_intensity": null, "raman_active": true, "kinetic_energy": "O 100%"}, {"frequency_cm-1": 268, "symmetry": "E (⊥ c)", "relative_intensity": 1, "raman_active": true, "kinetic_energy": "O 80%"}, {"frequency_cm-1": 278, "symmetry": "B1", "relative_intensity": null, "raman_active": true, "kinetic_energy": "O 100%"}, {"frequency_cm-1": 292, "symmetry": "E (⊥ c)", "relative_intensity": 5, "raman_active": true, "kinetic_energy": "O 99%"}, {"frequency_cm-1": 348, "symmetry": "A1 (∥ c)", "relative_intensity": 26, "raman_active": true, "kinetic_energy": "O 72%, Sb 18%"}, {"frequency_cm-1": 430, "symmetry": "A1 (∥ c)", "relative_intensity": 5, "raman_active": true, "kinetic_energy": "O 88%"}, {"frequency_cm-1": 457, "symmetry": "E (⊥ c)", "relative_intensity": 10, "raman_active": true, "kinetic_energy": "O 100%", "motion": "stretches Fe–O"}, {"frequency_cm-1": 516, "symmetry": "A1 (∥ c)", "relative_intensity": 14, "raman_active": true, "kinetic_energy": "O 95%", "motion": "stretches Fe–O"}, {"frequency_cm-1": 577, "symmetry": "A1 (∥ c)", "relative_intensity": 3, "raman_active": true, "kinetic_energy": "O 92%", "motion": "stretches Sb–O"}, {"frequency_cm-1": 638, "symmetry": "E (⊥ c)", "relative_intensity": 31, "raman_active": true, "kinetic_energy": "O 97%", "motion": "stretches Sb–O"}, {"frequency_cm-1": 694, "symmetry": "A1 (∥ c)", "relative_intensity": 6, "raman_active": true, "kinetic_energy": "O 88%", "motion": "stretches Sb–O"}]}, "ground_state": {"method": "r²SCAN+U", "program": "dft", "energy_above_hull_meV_per_atom": 2, "magnetic_order": "antiferromagnetic"}, "notes_on_the_results": {"notes": ["Those differ slightly, which adds to the error of any difference between the runs, and can by itself fail a check.", "The field's k-mesh was a little too coarse. So HSE06's response is corrected by half of the change that PBEsol+U shows from that mesh to a converged one, since HSE06's electronic permittivity changed by about that share in our tests. Uncorrected, the mean electronic permittivity is 4.16. In our tests HSE06's electronic permittivity was 5% below the measured one in MnO, and 7 to 25% below PBEsol+U's in four oxides.", "The Born charges, as means over directions and each element's atoms, are 2.71 for Ba, 3.73 for Fe, 4.98 for Sb and −2.40 for O. A line's dipole needn't follow from the mean Born charges, since their principal values run from 2.69 to 4.25 for Fe and from −3.84 to −1.69 for O."]}, "run_times": {"this_property": ["r²SCAN+U finite-difference Γ-point phonons with their ground state (24 atoms, 48 k-points, spin-polarised): 5.3 min on 16 vCPUs (AMD EPYC).", "r²SCAN+U single point with Berry-phase polarisation, 31 runs (24 atoms, 5×5×5 k-mesh, spin-polarised): 21 to 71 s each on 16 vCPUs (AMD EPYC), summing to 22 min.", "HSE06 single point (24 atoms, 15 k-points, spin-polarised): 28 s on 16 vCPUs (AMD EPYC).", "HSE06 DFPT permittivity and Born charges with their ground state (24 atoms, 15 k-points, spin-polarised): 34 min on 32 vCPUs (Intel Xeon).", "PBEsol+U single point (24 atoms, 32 k-points, spin-polarised): 21 s on 4 vCPUs (AMD EPYC).", "PBEsol+U single point (24 atoms, 100 k-points, spin-polarised): 14 s on 16 vCPUs (AMD EPYC).", "PBEsol+U single point with band energies, 2 runs (24 atoms, 100 k-points, spin-polarised): 30 s (bands at 30 k-points) and 34 s (bands at 50 k-points) on 16 vCPUs (AMD EPYC).", "PBEsol+U DFPT permittivity and Born charges with their ground state (24 atoms, 15 k-points, spin-polarised): 95 s on 16 vCPUs (AMD EPYC).", "PBEsol+U DFPT permittivity and Born charges with their ground state (24 atoms, 64 k-points, further k-points of its own for the field's response, spin-polarised): 67 s on 16 vCPUs (AMD EPYC).", "Together these used 26 vCPU-hours."]}}